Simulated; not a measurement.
{"formula": "KTlPuCl6", "space_group": "Cc", "property": "orbital make-up of the electronic states", "method": {"name": "r²SCAN+U (U = 1 eV on Pu), with Löwdin's projections of the states", "program": "dft", "known_error": "We haven't tested it with a U on an f shell, and without a U another choice of orbitals often changes a share by 10 to 60% of itself, and typically moves a centre by 0.1 eV, or by 0.3 for an early metal's d and 0.7 for a metal's p."}, "notes": ["The DFT code projects the states on free atoms' orbitals, made orthogonal by Löwdin's method, and our own script averages over energy, so counts and shares are approximate.", "A shell's centre is the mean energy of the middle 80% of its filled states, over all its element's atoms, and its marks are the means around their 10% and 90% points. Its count includes its share of the bonds, so a formally empty shell has one too.", "Energies are from the valence-band top, and states are counted down to −12 eV, or −17 for K 3p, Tl 6s, Tl 6p, Pu 6d and Cl 3p. A shell may have gaps between its marks, so its centre is a mean and needn't be a level. Weight in a distant band can pull a mark far out, and the centre too.", "The U lowers the filled states of the shell that it acts on and raises the empty ones, so these figures depend on its size.", "In reality the 5f states of Pu are much changed by spin–orbit coupling and by correlation, which are left out, so their figures are only a rough guide.", "The shares of the highest filled and the lowest empty state are means over any states that are degenerate with them. Those within 0.3 eV can differ, since a flatter band nearby can outweigh that state.", "The rest of the states lies in shells that aren't named, such as most elements' outer s, or in no orbital, as between the atoms. Most metals' empty p shells aren't projected on, so their neighbours' counts and shares take in part of that weight.", "The d shell of Pu is wide enough to take in part of the neighbours' states, so its weight in the filled states can be too high.", "These states are calculated without spin–orbit coupling, which would split Tl 6p.", "The remaining notes are on the crystal's structure and ground state.", "r²SCAN+U can choose the wrong magnetic order, or give one to a crystal that really has none."], "caution": "The crystal's structure or ground state is in some doubt; see the notes after the results.", "values": {"filled_shells": {"K 3p": {"electrons_per_atom": 6.0, "centre_eV": -11.77, "lower_mark_eV": -11.8, "upper_mark_eV": -11.7}, "Tl 6s": {"electrons_per_atom": 2.0, "centre_eV": -2.62, "lower_mark_eV": -3.8, "upper_mark_eV": -0.3}, "Tl 6p": {"electrons_per_atom": 0.6, "centre_eV": null, "lower_mark_eV": null, "upper_mark_eV": -0.9}, "Pu 6d": {"electrons_per_atom": 2.2, "centre_eV": null, "lower_mark_eV": null, "upper_mark_eV": -1.6}, "Pu 5f": {"electrons_per_atom": 4.8, "centre_eV": -1.53, "lower_mark_eV": -2.2, "upper_mark_eV": -0.3}, "Cl 3p": {"electrons_per_atom": 5.4, "centre_eV": -1.46, "lower_mark_eV": -2.6, "upper_mark_eV": -0.5}}, "shares_within_0.3_eV_of_the_valence_band_top_percent": {"Cl 3p": 64, "Pu 5f": 25, "Tl 6s": 9, "the rest": 1}, "shares_within_0.3_eV_of_the_conduction_band_bottom_percent": {"Pu 5f": 86, "Cl 3p": 12, "the rest": 1}, "shares_of_the_highest_filled_state_percent": {"Cl 3p": 63, "Pu 5f": 24, "Tl 6s": 11, "the rest": 1}, "shares_of_the_lowest_empty_state_percent": {"Pu 5f": 93, "Cl 3p": 5, "the rest": 1}, "other_spins_edge_below_the_valence_band_top_eV": 0.22, "other_spins_edge_above_the_conduction_band_bottom_eV": 1.07, "top_and_bottom_have_opposite_spins": false}, "structure": {"cell": {"a": 7.353, "b": 12.971, "c": 11.408, "beta": 90.37}, "sites": [["K", "4a", 0, 0.1752, 0], ["Tl", "4a", 0.0052, 0.4855, 0.2752], ["Pu", "4a", 0.0027, 0.1553, 0.3993], ["Cl", "4a", 0.0677, 0.013, 0.7828], ["Cl", "4a", 0.2048, 0.2642, 0.2587], ["Cl", "4a", 0.2302, 0.2978, 0.7629], ["Cl", "4a", 0.2853, 0.4605, 0.0222], ["Cl", "4a", 0.2958, 0.1089, 0.5191], ["Cl", "4a", 0.4363, 0.1692, 0.0026]], "relaxed_in": "r²SCAN+U (U = 1 eV on Pu)", "starting_structure": "a calculated one from the Alexandria database"}, "ground_state": {"method": "r²SCAN+U", "program": "dft", "energy_above_hull_meV_per_atom": 8, "magnetic_order": "ferromagnetic", "kind_of_order_is_decided_in_this_method": false}, "notes_on_the_results": {"notes": ["Part of Tl 6p lies far down, among the s bands, which pull its lower mark down to −13.7 eV, and can pull its centre too, which comes out at −4.00 eV, so neither is given as a value.", "Part of Pu 6d lies far down, among the s bands, which pull its lower mark down to −13.8 eV, and can pull its centre too, which comes out at −4.88 eV, so neither is given as a value.", "The highest energy at which K 3p holds most of the states is −11.74 eV, and the next band begins 2.45 eV above that.", "The remaining notes are on the crystal's structure and ground state.", "The crystal's relaxation moved far from the starting structure.", "The crystal's relaxation began in space group P-31c with 18 atoms in the primitive cell, and didn't keep that symmetry.", "The ground state's moments on plutonium are the spins alone, without the orbital moments that spin–orbit coupling brings. The real moments on plutonium, and their order, may be quite different, or they may vanish.", "The magnetic order is undecided, since the lowest states are too close to rank with confidence.", "The electrons with a U may settle in several states, and this is the lowest that a search found in this cell. An order of f orbitals can distort a crystal far more here than it really does."]}, "run_times": {"this_property": ["r²SCAN+U single point with density of states (18 atoms, 48 k-points, 405-point k-mesh for the density of states, spin-polarised): 5.5 min on 16 vCPUs (Intel Xeon)."]}}